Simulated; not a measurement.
{"formula": "CoInTaSe3", "space_group": "P2_1/m", "property": "band gap", "method": {"name": "HSE06, without phonons or spin–orbit coupling", "program": "dft", "known_error": "In our tests on 44 magnetic insulators of 3d metals, HSE06 missed the measured gap, mostly an edge of absorption, by 0.7 eV on average, and was usually too wide."}, "notes": ["The least direct gap is taken within one spin.", "HSE06's band edges were sought on its k-mesh, at points where the ground state's bands lie at or near their edges, and where its own levels pointed to a narrower gap. So a place that symmetry doesn't fix is usually taken from those bands, and is only rough.", "HSE06 can open a false gap in a magnetic chalcogenide, pnictide or intermetallic compound of V, Cr, Fe, Co or Ni that is really a metal, or make a real gap far too wide: in one of our tests three times the measured one.", "HSE06 with spin–orbit coupling isn't set up here for magnets.", "Spin–orbit coupling, which is left out, may change this gap.", "Coordinates of k are in the reciprocal axes of the conventional cell.", "The remaining notes are on the crystal's structure and ground state.", "Without a U, r²SCAN can turn an insulating sulfide or selenide with moments into a metal, as r²SCAN did GaV₄S₈ in our tests, though most such metals had no gap in HSE06 either.", "r²SCAN can give a metal moments that are too large, or that the real one lacks, and can choose the wrong order.", "r²SCAN puts the magnetic metals Cr, Fe and Co too low in energy beside many of their compounds, so this crystal's energy above the hull may be too high."], "caution": "The crystal's structure or ground state is in some doubt; see the notes after the results.", "values": {"band_gap_eV": 0.22, "gap_type": "between opposite spins", "valence_top_at": "near k = (0.19, 0.11, 0.02)", "conduction_bottom_at": "near k = (0.18, 0.02, −0.3)", "least_direct_gap_eV": 0.79, "least_direct_gap_at": "near k = (0.14, 0, −0.17)", "band_gap_with_spin_orbit_eV": null}, "structure": {"cell": {"a": 8.251, "b": 3.582, "c": 9.915, "beta": 111.68}, "sites": [["Co", "2e", 0.0268, 0.25, 0.1094], ["In", "2e", 0.4679, 0.25, 0.7904], ["Ta", "2e", 0.9652, 0.25, 0.6833], ["Se", "2e", 0.1808, 0.25, 0.9413], ["Se", "2e", 0.2653, 0.25, 0.3346], ["Se", "2e", 0.833, 0.25, 0.3856]], "relaxed_in": "r²SCAN", "starting_structure": "a calculated one from the Alexandria database"}, "ground_state": {"method": "r²SCAN", "program": "dft", "energy_above_hull_meV_per_atom": 113, "band_gap_eV": 0.0, "band_gap_with_spin_orbit_eV": 0.0, "magnetic_order": "ferromagnetic", "kind_of_order_is_decided_in_this_method": false}, "notes_on_the_results": {"notes": ["The valence top is in the minority spin, and the conduction bottom in the other.", "At their nearest, the two edges' k-points lie 0.27 Å⁻¹ apart.", "The remaining notes are on the crystal's structure and ground state.", "The magnetic order is undecided, since the lowest states are too close to rank with confidence."]}, "run_times": {"this_property": ["HSE06 single point with band energies, 2 runs (12 atoms, 70 k-points, bands at 9 k-points, spin-polarised): 1.7 to 5.1 min each on 16 vCPUs (AMD EPYC).", "HSE06 single point with band energies (12 atoms, 70 k-points, bands at 9 k-points, spin-polarised): 2.9 min on 32 vCPUs (Intel Xeon).", "PBEsol+U single point, 5 runs (12 atoms, 12 k-points, spin-polarised): 7 to 16 s each on 4 vCPUs (Intel Xeon), summing to 57 s.", "PBEsol+U search for the lowest filling of the orbitals (12 atoms, 12 k-points, spin-polarised, light settings): 90 s on 4 vCPUs (Intel Xeon).", "Together these used 3.5 vCPU-hours."]}}